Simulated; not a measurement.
{"material": "amorphous SiO₂/largely crystalline HfO₂ with an oxide layer of 75% Ca and 25% P", "family": "dipole layers between amorphous silica and largely crystalline hafnia", "design": {"dopant": "P", "codopant": "Ca", "share": 75}, "added_cations_1e14_per_cm2": {"Ca": 5.44, "P": 1.81}, "method": "Learned potentials made this structure. NEP89 quenched the two films, and PET-MAD relaxed them, and then, with every mass set to 25 u, melted the middle of the stack at 5000 K, held it at 3200 K for 4.5 ps, cooled it to 1400 K in 9 ps and then to 100 K, and relaxed it. r²SCAN at 500 eV (PAW, Γ point, dipole correction) then relaxed it for up to 12 steps, towards 0.12 eV/Å. Atoms tagged 0 stayed where the potentials put them, and those tagged 2 moved as one body. The undoped stacks' and crystalline oxides' values were calculated beforehand in the DFT code, with the same PAW files. A threshold shift is the vacuum step of a blank, which is the same stack with a layer of HfO₂, less this stack's. In trials with P alone, no chain of bonds joined the silica to the hafnia in 3 of 16 cells. The shift of such a cell is that of two separate faces with the oxide between them, and not of a bonded gate stack.", "check_against_measurements": "This method missed its check: for six elements, differences between mean shifts were 0.32 V off, where 0.25 was allowed and predicting no change gives 0.44. That supports a large change's direction, and not its size. The other quantities are unchecked. No measured shift was compared for Ca. No measured shift was compared for P.", "limits": "There is no silicon channel, gate metal or fixed charge, and the layer was put at the interface by hand. The potentials have no explicit long-range electrostatics. PET-MAD's energies favour large dipoles more than r²SCAN's do, so it probably exaggerates differences between layers. The slab's free faces can set its gap. The melt's height is fixed by an assumed volume for each oxide, which the added thickness mostly repeats.", "note": "This is one small glass. Its step scatters from glass to glass by 0.6 to 1.2 V, depending on the layer, so only the mean of many is a prediction. A state's shares are as the DFT code divides it among the atoms, and another division would give other shares.", "zero_of_the_shifts": "The blank only adds HfO₂ to HfO₂, which should shift nothing, yet its vacuum step lies 0.26 ± 0.05 V from that of the stack with no layer, for an unknown cause. So the zero of these shifts is unsure by about that much, and those from the blank were mostly more negative than the measured ones.", "threshold_shift_of_all_cells_V": {"mean": -0.69, "standard_error": 0.088, "cells": 128, "mean_from_the_stack_with_no_layer": -0.425}, "r2SCAN": {"vacuum_step_hafnia_less_silica_eV": -0.797, "slab_gap_eV": 4.495, "highest_filled_state_shares": {"Si": 0.01, "O": 0.96, "Hf": 0.01, "P": 0.01, "Ca": 0.01}, "lowest_empty_state_shares": {"Si": 0.0, "O": 0.4, "Hf": 0.6, "P": 0.0, "Ca": 0.0}, "threshold_shift_V": -1.508, "largest_force_left_eV_per_angstrom": 0.061, "dopants": {"Ca": {"effective_coordination_number": 4.45, "oxygen_bond_angstrom": 2.338, "share_of_its_oxygens_on_Si": 0.52, "share_of_its_oxygens_on_Hf": 0.4}, "P": {"effective_coordination_number": 3.91, "oxygen_bond_angstrom": 1.541, "share_of_its_oxygens_on_Si": 0.25, "share_of_its_oxygens_on_Hf": 0.25}}, "Si_O_Si_bridges": 41, "oxygens_on_one_Si": 14, "O_O_bonds": 0}, "structure_from_the_learned_potentials": {"cell_angstrom": [10.5, 10.5, 29.0], "elements": "Si O Si Si Si O O Si O O Si O O O O O Si O Si O O O O Si O Si Si O O O O Si O O O Si Si Si O O O Si Si Si Si O Si O O O O O O Si O O Si O O O O O O O O O Si O O Si O O Hf Hf O O O O Hf O Hf O O O O O O O Hf O O O O Hf Hf O O O Hf Hf O O Hf Hf O O O Hf O O O O O O O Hf Hf O Hf O O O O O O O O Hf O Hf O Hf Hf O O Hf O Hf O Hf O Hf Hf O O P Ca O O O Ca O O O O Ca O Ca O Ca O Ca P", "tags": "0001010000011000011101010110001101000011101101101010110000110100111010112122212111221112112122221221222122112211222122111122111212112112212211111111111111111111111", "positions_angstrom": [[4.517, 4.554, 6.145], [3.075, 4.313, 6.839], [4.161, 9.939, 6.163], [9.6, 8.568, 15.18], [8.043, 7.101, 6.228], [4.359, 0.643, 10.159], [4.951, 3.144, 5.489], [3.866, 0.668, 8.643], [1.1, 3.578, 8.505], [8.564, 9.489, 8.594], [5.426, 1.963, 6.506], [4.864, 9.489, 12.036], [2.417, 1.723, 14.246], [9.339, 2.092, 8.234], [1.422, 2.11, 6.398], [8.844, 5.83, 5.632], [1.598, 0.598, 6.979], [9.312, 0.317, 17.973], [5.606, 0.112, 11.085], [9.942, 8.869, 13.577], [9.036, 8.365, 6.29], [3.108, 7.379, 12.894], [6.899, 2.22, 7.071], [1.226, 6.3, 15.827], [2.257, 0.732, 8.457], [4.623, 6.052, 10.849], [4.564, 8.121, 12.832], [7.51, 6.721, 7.726], [4.508, 1.939, 7.86], [8.569, 0.456, 6.337], [8.32, 8.154, 10.815], [0.8, 9.468, 12.931], [5.689, 4.797, 7.252], [3.088, 6.718, 10.487], [2.621, 10.382, 5.943], [6.006, 6.187, 8.024], [9.541, 4.578, 6.347], [8.461, 1.982, 6.852], [5.416, 6.958, 12.029], [5.627, 6.124, 9.583], [1.18, 8.473, 11.658], [9.264, 9.726, 7.127], [2.046, 7.09, 11.723], [3.073, 8.662, 15.055], [1.624, 3.633, 6.952], [2.557, 2.293, 11.736], [1.552, 1.945, 12.92], [5.227, 0.574, 5.691], [4.26, 4.566, 11.266], [0.638, 4.596, 6.088], [9.304, 5.306, 13.235], [5.017, 7.252, 7.304], [0.623, 0.585, 12.614], [9.489, 0.807, 16.402], [9.304, 4.631, 7.981], [4.519, 5.859, 5.154], [5.155, 7.275, 5.677], [0.322, 10.137, 7.171], [10.454, 7.271, 15.623], [6.256, 1.32, 11.903], [6.736, 7.377, 5.293], [2.55, 7.258, 15.656], [4.384, 8.617, 5.256], [4.37, 9.854, 7.802], [8.042, 8.333, 15.3], [9.962, 3.455, 10.436], [0.309, 4.886, 13.273], [8.979, 3.137, 5.83], [1.864, 0.328, 18.053], [10.008, 3.449, 8.866], [1.191, 5.714, 12.024], [1.192, 5.218, 14.597], [3.756, 3.011, 22.325], [1.998, 6.804, 19.67], [8.999, 1.6, 21.84], [3.758, 1.638, 23.8], [2.009, 4.129, 22.023], [5.208, 7.966, 18.036], [0.257, 3.014, 22.321], [7.342, 2.808, 20.181], [5.592, 1.224, 19.665], [0.381, 5.574, 19.864], [5.504, 1.6, 21.839], [3.754, 6.898, 23.771], [3.672, 2.3, 16.716], [3.737, 0.233, 19.838], [7.33, 0.236, 19.757], [2.011, 9.385, 22.011], [5.341, 6.809, 19.629], [4.677, 4.826, 16.475], [7.256, 4.459, 23.844], [3.448, 5.578, 19.173], [3.753, 4.456, 23.846], [0.259, 8.269, 22.292], [5.504, 5.607, 23.409], [9.005, 4.126, 22.029], [7.211, 7.597, 20.073], [3.762, 9.695, 23.83], [9.009, 0.344, 23.417], [0.287, 9.416, 18.552], [5.504, 4.126, 22.034], [0.258, 4.459, 23.838], [7.259, 8.265, 22.296], [3.998, 3.824, 18.176], [0.256, 6.898, 23.763], [5.502, 6.854, 21.817], [3.824, 2.774, 20.088], [9.093, 6.884, 19.668], [5.514, 9.383, 22.014], [2.009, 6.858, 21.813], [5.396, 0.072, 17.869], [5.716, 2.606, 18.176], [7.254, 1.641, 23.801], [0.26, 9.696, 23.83], [0.258, 1.64, 23.791], [8.985, 1.399, 19.748], [3.76, 8.266, 22.293], [7.254, 6.899, 23.772], [7.356, 3.89, 18.334], [3.706, 8.034, 20.175], [6.213, 5.763, 14.64], [9.109, 2.814, 18.211], [9.0, 6.855, 21.814], [7.263, 9.696, 23.835], [0.272, 0.278, 20.042], [8.775, 5.326, 18.482], [0.267, 8.101, 20.198], [2.008, 5.607, 23.402], [10.273, 9.839, 15.997], [7.254, 3.012, 22.326], [0.256, 2.824, 20.195], [2.18, 1.246, 16.189], [9.006, 5.606, 23.404], [9.22, 8.176, 18.19], [1.953, 3.124, 18.328], [5.511, 0.344, 23.418], [2.012, 1.602, 21.838], [0.176, 4.136, 18.494], [9.009, 9.384, 22.012], [2.012, 0.344, 23.416], [0.221, 1.84, 16.172], [2.023, 1.567, 19.733], [3.773, 9.403, 18.293], [5.884, 5.038, 19.007], [0.478, 3.231, 12.999], [8.193, 9.476, 10.152], [7.228, 9.136, 17.533], [8.032, 0.968, 15.807], [7.03, 4.025, 16.323], [1.124, 5.513, 17.23], [8.87, 2.01, 11.822], [1.991, 9.38, 14.039], [1.956, 8.227, 18.231], [8.923, 0.138, 10.786], [4.6, 8.522, 14.407], [7.753, 6.859, 13.387], [5.446, 3.342, 14.57], [4.637, 2.795, 12.571], [3.242, 9.828, 16.189], [2.031, 4.051, 10.597], [6.64, 9.869, 10.063], [5.88, 1.599, 16.104], [5.822, 4.565, 15.455]]}, "structure_after_r2SCAN": {"cell_angstrom": [10.5, 10.5, 29.0], "elements": "Si O Si Si Si O O Si O O Si O O O O O Si O Si O O O O Si O Si Si O O O O Si O O O Si Si Si O O O Si Si Si Si O Si O O O O O O Si O O Si O O O O O O O O O Si O O Si O O Hf Hf O O O O Hf O Hf O O O O O O O Hf O O O O Hf Hf O O O Hf Hf O O Hf Hf O O O Hf O O O O O O O Hf Hf O Hf O O O O O O O O Hf O Hf O Hf Hf O O Hf O Hf O Hf O Hf Hf O O P Ca O O O Ca O O O O Ca O Ca O Ca O Ca P", "tags": "0001010000011000011101010110001101000011101101101010110000110100111010112122212111221112112122221221222122112211222122111122111212112112212211111111111111111111111", "positions_angstrom": [[4.517, 4.554, 6.145], [3.075, 4.313, 6.839], [4.161, 9.939, 6.163], [9.85, 8.983, 15.129], [8.043, 7.101, 6.228], [4.38, 0.674, 10.142], [4.951, 3.144, 5.489], [3.866, 0.668, 8.643], [1.1, 3.578, 8.505], [8.564, 9.489, 8.594], [5.426, 1.963, 6.506], [5.025, 9.654, 12.04], [2.804, 2.124, 14.032], [9.339, 2.092, 8.234], [1.422, 2.11, 6.398], [8.844, 5.83, 5.632], [1.598, 0.598, 6.979], [9.679, 0.848, 17.819], [5.669, 0.287, 11.065], [10.199, 9.204, 13.508], [9.036, 8.365, 6.29], [3.248, 7.591, 12.849], [6.899, 2.22, 7.071], [1.44, 6.703, 15.669], [2.257, 0.732, 8.457], [4.706, 6.25, 10.845], [4.732, 8.279, 12.81], [7.51, 6.721, 7.726], [4.508, 1.939, 7.86], [8.569, 0.456, 6.337], [8.342, 8.353, 10.917], [1.059, 9.812, 12.872], [5.689, 4.797, 7.252], [3.271, 7.047, 10.401], [2.621, 10.382, 5.943], [6.006, 6.187, 8.024], [9.541, 4.578, 6.347], [8.461, 1.982, 6.852], [5.556, 7.139, 11.969], [5.706, 6.133, 9.585], [1.423, 8.839, 11.581], [9.264, 9.726, 7.127], [2.223, 7.414, 11.624], [3.336, 9.046, 14.998], [1.624, 3.633, 6.952], [2.709, 2.477, 11.5], [1.796, 2.266, 12.779], [5.227, 0.574, 5.691], [4.225, 4.819, 11.32], [0.638, 4.596, 6.088], [9.509, 5.61, 13.149], [5.017, 7.252, 7.304], [0.805, 0.929, 12.608], [9.88, 1.266, 16.23], [9.304, 4.631, 7.981], [4.519, 5.859, 5.154], [5.155, 7.275, 5.677], [0.322, 10.137, 7.171], [10.632, 7.63, 15.525], [6.302, 1.533, 11.841], [6.736, 7.377, 5.293], [2.733, 7.692, 15.608], [4.384, 8.617, 5.256], [4.37, 9.854, 7.802], [8.29, 8.844, 15.276], [9.935, 3.5, 10.432], [0.525, 5.247, 13.147], [8.979, 3.137, 5.83], [2.275, 0.858, 17.924], [10.008, 3.449, 8.866], [1.302, 6.072, 11.842], [1.452, 5.666, 14.41], [4.165, 3.582, 22.211], [2.409, 7.371, 19.587], [9.408, 2.172, 21.726], [4.167, 2.21, 23.685], [2.418, 4.7, 21.909], [5.58, 8.475, 17.927], [0.666, 3.586, 22.206], [7.737, 3.37, 20.049], [5.977, 1.783, 19.56], [0.794, 6.151, 19.733], [5.914, 2.172, 21.725], [4.163, 7.47, 23.656], [4.025, 2.776, 16.581], [4.126, 0.784, 19.731], [7.722, 0.793, 19.654], [2.42, 9.957, 21.897], [5.738, 7.334, 19.516], [5.037, 5.279, 16.291], [7.666, 5.031, 23.73], [3.823, 6.134, 19.02], [4.162, 5.028, 23.731], [0.669, 8.84, 22.177], [5.914, 6.178, 23.295], [9.414, 4.697, 21.914], [7.607, 8.145, 19.924], [4.171, 10.266, 23.715], [9.418, 0.916, 23.303], [0.685, 9.96, 18.425], [5.913, 4.698, 21.919], [0.668, 5.031, 23.724], [7.668, 8.837, 22.181], [4.368, 4.362, 18.035], [0.665, 7.47, 23.649], [5.911, 7.425, 21.703], [4.244, 3.323, 19.964], [9.504, 7.432, 19.563], [5.923, 9.955, 21.9], [2.418, 7.43, 21.699], [5.791, 0.59, 17.763], [6.095, 3.133, 18.043], [7.663, 2.212, 23.686], [0.67, 10.268, 23.715], [0.667, 2.211, 23.676], [9.372, 1.949, 19.621], [4.17, 8.838, 22.179], [7.663, 7.471, 23.658], [7.734, 4.428, 18.189], [4.119, 8.596, 20.059], [6.557, 6.196, 14.442], [9.494, 3.342, 18.066], [9.41, 7.427, 21.7], [7.672, 10.267, 23.72], [0.663, 0.841, 19.897], [9.142, 5.851, 18.434], [0.671, 8.675, 20.086], [2.417, 6.178, 23.288], [10.61, 10.248, 15.883], [7.663, 3.584, 22.212], [0.634, 3.373, 20.096], [2.591, 1.68, 16.026], [9.415, 6.178, 23.29], [9.64, 8.696, 18.073], [2.344, 3.67, 18.259], [5.92, 0.916, 23.304], [2.421, 2.174, 21.724], [0.539, 4.663, 18.415], [9.418, 9.955, 21.898], [2.421, 0.916, 23.301], [0.646, 2.249, 15.98], [2.422, 2.111, 19.615], [4.173, 9.932, 18.199], [6.253, 5.576, 18.84], [0.816, 3.618, 12.864], [8.246, 9.631, 10.154], [7.596, 9.604, 17.511], [8.471, 1.495, 15.554], [7.397, 4.516, 16.169], [1.399, 5.877, 17.033], [8.936, 2.102, 11.877], [2.289, 9.758, 13.94], [2.349, 8.761, 18.126], [9.038, 0.285, 10.712], [4.819, 8.712, 14.366], [8.092, 7.291, 13.181], [5.833, 3.764, 14.417], [4.726, 3.043, 12.59], [3.604, 10.257, 16.059], [2.084, 4.281, 10.532], [6.724, 10.069, 10.04], [6.314, 2.099, 16.008], [6.189, 5.012, 15.278]]}, "run_times": ["melt and quench of 2 cells with the learned potential PET-MAD, 64 runs (163 atoms): 2,156 to 5,299 s each on 4 vCPUs (AMD EPYC, Intel Xeon).", "r²SCAN relaxation, 128 runs (163 atoms): 114 to 1,486 s each on 16 vCPUs (AMD EPYC, Intel Xeon).", "HSE06 single point, 4 runs (163 atoms): 415 to 686 s each on 16 vCPUs (AMD EPYC, Intel Xeon)."]}